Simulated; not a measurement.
{"formula": "N2TeSe2", "space_group": "C2/m", "property": "spin–orbit splittings at the band edges", "method": {"name": "r²SCAN with spin–orbit coupling", "program": "dft", "known_error": "In our tests on 11 semiconductors with no atom heavier than tellurium, r²SCAN's split-off energies were typically 5% under the measured ones (in Carrier and Wei, arXiv:cond-mat/0403409), while its gaps are usually too narrow, and its spin splittings have had only one test against measurement (Sakano et al., arXiv:1205.3005)."}, "notes": ["The bands, and so the gap, were made self-consistent with spin–orbit coupling, with no atom moved.", "The crystal has an inversion, which with time reversal keeps every level twofold, so no band's spins are split.", "Coordinates of k are in the reciprocal axes of the conventional cell.", "The remaining notes are on the crystal's structure and ground state.", "Without spin–orbit coupling, a narrow gap in r²SCAN+rVV10 of a compound of Sb, Te, Hg or Tl can be too wide as well as too narrow.", "With spin–orbit coupling a gap in r²SCAN+rVV10 is usually too narrow, so it needn't be nearer the real one than the gap without."], "caution": "The crystal's structure or ground state is in some doubt; see the notes after the results.", "values": {"r²SCAN_gap_without_the_coupling_eV": 0.7, "r²SCAN_gap_with_the_coupling_eV": 0.57, "valence_top_at": "near k = (0.29, 0.09, −0.26)", "conduction_bottom_at": "zone-boundary point k = (0, 0, 0.5)", "valence_spin_splitting_meV": 0, "valence_spin_splitting_coefficient_α_eV_Å": 0, "conduction_spin_splitting_meV": 0, "conduction_spin_splitting_coefficient_α_eV_Å": 0}, "structure": {"cell": {"a": 6.804, "b": 3.933, "c": 10.705, "beta": 115.6}, "sites": [["N", "4i", 0.4481, 0.5, 0.5273], ["Te", "2a", 0, 0, 0], ["Se", "4i", 0.4502, 0, 0.1717]], "relaxed_in": "r²SCAN+rVV10", "starting_structure": "a calculated one from the Alexandria database"}, "ground_state": {"method": "r²SCAN+rVV10", "program": "dft", "energy_above_hull_meV_per_atom": 33, "magnetic_order": "none"}, "notes_on_the_results": {"notes": ["Without the coupling, the conduction edge at the zone-boundary point k = (0, 0, 0.5) has three levels within 792 meV. With it, the second pair of levels there lies 807 meV higher than the first, and the third 1.16 eV higher. The closest fit to one threefold level has a split-off energy of 671 meV. That doesn't count as a value, since levels so far apart may be unrelated, and fit by chance.", "Without the coupling, the valence edge isn't a threefold level that lies clear of the other bands, so it gets no split-off energy.", "The remaining notes are on the crystal's structure and ground state.", "The crystal's relaxation moved far from the starting structure."]}, "run_times": {"this_property": ["r²SCAN single point, 2 runs (5 atoms): 7 s (72 k-points) and 11 s (288 k-points) on 4 vCPUs (AMD EPYC).", "r²SCAN single point with band energies, 4 runs (5 atoms, 192 k-points): from 9 s (bands at 52 k-points) to 21 s (bands at 280 k-points) on 4 vCPUs (AMD EPYC), summing to 53 s.", "r²SCAN+SOC single point with band energies (5 atoms, 120 k-points, with a search for the band edges over many further k-points): 9 s on 16 vCPUs (AMD EPYC).", "Together these used 7.1 vCPU-minutes."]}}